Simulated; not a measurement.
{"formula": "NiAl8", "space_group": "I4/mmm", "property": "Bader charges", "method": {"name": "r²SCAN, with Bader's analysis of the density", "program": "our DFT code", "known_error": "In our tests on over 100 crystals, our DFT code's and VASP's mean charges of an element differed by 0.01 e in the median, and by about 0.3 e at most, in perchlorates, where our DFT code's match a calculation with all the electrons."}, "notes": ["A Bader charge is not an oxidation state: in a salt it's usually smaller, and in an alloy it also counts how the atoms share the space.", "Our own script averages the atoms' charges, and gives any maximum of the density on a bond between two like atoms of a non-metal or metalloid to those atoms.", "Electrons between the atoms, as in an electride, count as an atom's unless the density has a maximum there."], "structure": {"cell": {"a": 8.334, "c": 3.889}, "sites": [["Ni", "2a", 0, 0, 0], ["Al", "8h", 0.3405, 0.3405, 0], ["Al", "8i", 0.3261, 0, 0]], "relaxed_in": "r²SCAN", "starting_structure": "a calculated one from the Alexandria database"}, "values": {"mean_charges_e": {"Ni": -1.3, "Al": 0.16}, "mean_basin_volumes_Å3": {"Ni": 17.8, "Al": 14.7}}, "ground_state": {"method": "r²SCAN", "program": "our DFT code", "energy_above_hull_meV_per_atom": 84, "magnetic_order": "none"}, "run_times": {"this_property": ["Our DFT code, r²SCAN single point with Bader charges (9 atoms, 648 k-points): 19 s on 4 vCPUs (AMD EPYC)."]}}